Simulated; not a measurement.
{"formula": "Sr6PtBi2", "space_group": "P-62m", "property": "plasma frequency and Fermi velocity", "method": {"name": "r²SCAN+rVV10", "program": "The DFT code and BoltzTraP2 26.3.1", "known_error": "In our tests on 28 metals, its plasma frequencies missed the measured ones by 13% in the median and were mostly too high, most of all in the magnets Fe and FeSn, at 1.7 and 2.6 times the measured."}, "notes": ["BoltzTraP2 interpolated the bands from 960 irreducible k-points. The sums over the Fermi surface are at 300 K, without spin–orbit coupling. The plasma frequency is Drude's, unscreened. All electrons are taken to have one mean free path λ, which isn't calculated. Correlations that make electrons heavier are left out.", "These are the figures of the magnetic order that is given, and can change much with that order."], "caution": "Some of these results are doubtful; see the notes after them.", "values": {"plasma_frequency_eV": 1.22, "rms_fermi_velocity_1e5_m_per_s": 2.55, "resistivity_times_mean_free_path_1e-16_ohm_m2": 94.9, "lowest_plasma_frequency_eV": 0.58, "highest_plasma_frequency_eV": 1.95, "resistivity_times_mean_free_path_along_best_axis_1e-16_ohm_m2": 38.6, "resistivity_times_mean_free_path_along_worst_axis_1e-16_ohm_m2": 351, "spin_polarisation_of_current_percent": 14}, "structure": {"cell": {"a": 8.831, "c": 4.783}, "sites": [["Sr", "3f", 0.4048, 0, 0], ["Sr", "3g", 0.7577, 0, 0.5], ["Pt", "1a", 0, 0, 0], ["Bi", "2d", "1/3", "2/3", 0.5]], "relaxed_in": "r²SCAN+rVV10", "starting_structure": "a calculated one from the Alexandria database"}, "ground_state": {"method": "r²SCAN+rVV10", "program": "dft", "energy_above_hull_meV_per_atom": 80, "magnetic_order": "ferromagnetic", "kind_of_order_is_decided_in_this_method": false}, "notes_on_the_results": {"notes": ["The plasma frequency is 0.58 eV in the ab plane and 1.95 along c, with a root mean square of 1.22.", "The resistivity times λ is 351 × 10⁻¹⁶ Ω m² in the ab plane and 38.6 along c, with a harmonic mean of 94.9.", "The mean plasma frequency is 0.92 eV for the majority spin and 0.80 eV for the minority spin, which add in squares. In these sums the two spins have 0.07 and 0.24 states per eV and atom, with root-mean-square velocities of 3.97 and 1.91 × 10⁵ m/s. With one relaxation time, the current's spin polarisation is 14%, in favour of the majority spin.", "Its free electrons move almost only along one direction. Such a metal often opens a gap by a Peierls distortion, which needs a larger cell or less symmetry than the relaxation allows.", "The remaining notes are on the crystal's structure and ground state.", "The magnetic order is undecided, since a rougher run with opposed spins, which are slight within the atomic spheres, ended near or below parallel spins and wasn't followed up. DFT often gives a metal weak moments that the real one lacks, so this one's may not be real."]}, "run_times": {"this_property": ["r²SCAN+rVV10 single point with band energies, 9 runs (9 atoms, 396 k-points, spin-polarised): from 41 s (bands at 80 k-points) to 91 s (bands at 960 k-points) on 16 vCPUs, summing to 8.9 min.", "BoltzTraP2, band interpolation and Boltzmann transport, 5 runs (9 atoms, 8 bands): from 2 s (36 irreducible k-points) to 10 s (960 irreducible k-points) on 4 vCPUs (Intel Xeon), summing to 21 s.", "Together these used 2.4 vCPU-hours."]}}